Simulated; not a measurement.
{"series": "The size of vanadium on a site of Ni in metals", "what_changes": "the host", "about": "These values are gathered from the members' own records, and the series may have further members that aren't given here. A pair of members is compared in the methods that have both. The methods disagree on it if two put it in opposite orders, each by more than any stated margin, and it's otherwise too close to tell if one is within that margin. Signs are counted likewise. A percentage is null where the mean size is within the margin. Agreement between methods doesn't show that they're right.", "quantities": [{"quantity": "the relaxation volume, in Å³", "methods_and_checks": ["Plane-wave PAW DFT, from supercells' stresses, with each method on its own lattice. On about 4×4×4 k-points the main method (PBEsol, or RPBE in Fe, Co and Ni) missed 63 measured volumes of solutes and vacancies in elemental metals by just over 25% of their mean size on average, with every clear sign right, which narrowly fails a mark that was set beforehand. It was worst in iron and for both vacancies that were checked, whose contractions came out about twice the measured ones. No compound was checked. The series' departures from straight lines depend on the k-mesh, and are unsure."], "members": [{"member": "B2 NiAl", "PBEsol": 5.9, "r²SCAN": 6.6, "RPBE": 6.5}, {"member": "fluorite-type NiSi2", "PBEsol": 2.4, "r²SCAN": 5.1, "RPBE": 3.7}, {"member": "orthorhombic NiSi", "PBEsol": 5.4, "r²SCAN": 6.1, "RPBE": 5.6}], "agreement": {"margin": 0.7, "all methods": {"on_each_member's_sign": {"agree": 3, "disagree": 0}, "on_each_pair's_order": {"agree": 2, "disagree": 0, "too_close_to_tell": 1}}, "r²SCAN against PBEsol": {"on_each_member's_sign": {"agree": 3, "disagree": 0}, "on_each_pair's_order": {"agree": 2, "disagree": 0, "too_close_to_tell": 1}, "mean_difference": 1.37, "mean_absolute_difference_as_percent_of_the_mean_size": 29.9, "mean_absolute_difference_in_changes_between_members_as_percent_of_their_mean_size": 57.1}, "RPBE against PBEsol": {"on_each_member's_sign": {"agree": 3, "disagree": 0}, "on_each_pair's_order": {"agree": 2, "disagree": 0, "too_close_to_tell": 1}, "mean_difference": 0.7, "mean_absolute_difference_as_percent_of_the_mean_size": 15.3, "mean_absolute_difference_in_changes_between_members_as_percent_of_their_mean_size": 31.4}}}]}